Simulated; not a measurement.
{"formula": "YAt2Br", "space_group": "C2/m", "property": "band gap", "method": {"name": "HSE06, without phonons or spin–orbit coupling, but for the values that name the coupling", "program": "dft", "known_error": "We have no test against measurement on compounds of At, and in our tests on ten ionic halides to which it gave 4 to 6 eV, HSE06 was 1.1 to 2.6 eV narrower than the measured band gap."}, "notes": ["The change that spin–orbit coupling makes to the gap is from HSE06 made self-consistent with it.", "Coordinates of k are in the reciprocal axes of the conventional cell.", "The remaining notes are on the crystal's structure and ground state.", "Nearly all the compounds of At from which the hull is built are copies of like elements' compounds, so a missing competing phase is likelier than usual.", "Spin–orbit coupling, left out unless a result names it, is strong in At. In our r²SCAN tests it raised four astatides' formation energies by 0.2 eV per At atom, lowered KAtF₄'s by as much, and narrowed the astatides' gaps by up to 0.9 eV."], "structure": {"cell": {"a": 7.586, "b": 12.723, "c": 7.482, "beta": 108.75}, "sites": [["Y", "4g", 0, 0.1619, 0], ["At", "8j", 0.249, 0.3334, 0.2575], ["Br", "4i", 0.21, 0, 0.2249]], "relaxed_in": "r²SCAN+rVV10", "starting_structure": "a guess, made by putting other elements into another crystal's structure, with its cell estimated from like compounds, by learned potentials and a fit to DFT's volumes"}, "values": {"band_gap_eV": 3.1, "gap_type": "indirect", "valence_top_at": "zone-boundary point k = (0, 1, 0)", "conduction_bottom_at": "zone-boundary point k = (0.5, 0.5, −0.5)", "least_direct_gap_eV": 3.15, "least_direct_gap_at": "zone-boundary point k = (0, 1, 0)", "band_gap_with_spin_orbit_eV": 2.53, "least_direct_gap_with_spin_orbit_eV": 2.59}, "ground_state": {"method": "r²SCAN+rVV10", "program": "dft", "energy_above_hull_meV_per_atom": 15, "band_gap_eV": 2.57, "band_gap_with_spin_orbit_eV": 2.07, "magnetic_order": "none"}, "run_times": {"this_property": ["HSE06 single point with band energies, 2 runs (8 atoms): 11 s (18 k-points, bands at 2 k-points) and 13 s (3×3×3 k-mesh, bands at 6 k-points) on 16 vCPUs (AMD EPYC).", "HSE06+SOC single point with band energies (8 atoms, 18 k-points, bands at 2 k-points): 3.8 min on 32 vCPUs (Intel Xeon).", "Together these used 2.1 vCPU-hours."]}}